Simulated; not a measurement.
{"formula": "PtAg3", "space_group": "C2/m", "property": "electric field gradients and quadrupole couplings", "method": {"name": "r²SCAN", "program": "dft", "known_error": "These runs use's own PAW data, which differ from the ground state's."}, "notes": ["The gradients are for atoms at rest. Vzz is the tensor's principal value of largest size. A site's number counts its element's sites in the structure's order.", "Spin–orbit coupling is left out, which can move the gradients at and beside Pt. In our tests it moved some heavy elements' by next to nothing, and Bi's in Bi₂Se₃ by over half.", "We haven't compared a gradient at Pt with measurement, so the known error doesn't cover it."], "caution": "Some of these results are doubtful; see the notes after them.", "structure": {"cell": {"a": 9.519, "b": 2.852, "c": 4.972, "beta": 99.87}, "sites": [["Pt", "2a", 0, 0, 0], ["Ag", "2d", 0, 0.5, 0.5], ["Ag", "4i", 0.2531, 0, 0.7534]], "relaxed_in": "r²SCAN", "starting_structure": "a calculated one from the Alexandria database"}, "values": {"sites": {"Pt": {"Vzz_1e21_V_per_m2": -7.65, "asymmetry": 0.29, "Vzz_axis": "along b (towards a neighbouring Pt)"}, "Ag1": {"Vzz_1e21_V_per_m2": -5.46, "asymmetry": 0.67}, "Ag2": {"Vzz_1e21_V_per_m2": -3.98, "asymmetry": 0.1}}}, "ground_state": {"method": "r²SCAN", "program": "dft", "energy_above_hull_meV_per_atom": 19, "magnetic_order": "none"}, "notes_on_the_results": {"notes": ["By Löwdin's projections in the DFT code, Pt's d orbitals hold 9.29 electrons, and dxy + dx²−y² − (dxz + dyz)/2 − dz² is +0.07, with z along the axis of Vzz. These counts move charge from anions to cations, so they compare only between sites with like neighbours, and to about 0.03 electron. A positive imbalance makes Vzz more positive, but uneven p orbitals, which aren't counted, often outweigh it.", "The gradient at Pt is what is left of large parts that cancel.", "At Ag1 and Ag2, a coarser mesh of k-points may change the gradient by up to a quarter, or by 0.04 × 10²¹ V/m² where it is small."]}, "run_times": {"this_property": ["r²SCAN single point with electric field gradients (4 atoms, 16,000 k-points): 42 s on 16 vCPUs (Intel Xeon).", "r²SCAN single point with electric field gradients on a coarser k-mesh as a check (4 atoms, 6,480 k-points): 75 s on 4 vCPUs (Intel Xeon).", "r²SCAN single point (4 atoms, 3,430 k-points): 34 s on 16 vCPUs (Intel Xeon).", "Together these used 25 vCPU-minutes."]}}